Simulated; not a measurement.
{"formula": "Ge2VO6", "space_group": "C2/c", "property": "lattice thermal conductivity", "of": {"temperature_K": 300}, "method": {"name": "harmonic phonons by finite displacements in r²SCAN+U", "program": "Our DFT code for the forces and phonopy 4.13 for the interpolation, with our own scripts for the force constants and sums", "known_error": "In our tests of r²SCAN, 11 of 136 crystals with a measured structure had an imaginary mode, and in 7 crystals whose lowest mode was at 20i to 73i cm⁻¹, VASP's lay within 9 cm⁻¹ of it."}, "notes": ["Wavevectors q are in the reciprocal axes of the conventional cell.", "The remaining notes are on the crystal's structure and ground state.", "r²SCAN+U can choose the wrong magnetic order, or give one to a crystal that really has none.", "A U can give moments to a compound with one d electron that really has none, as it does the metal SrVO₃, and VO₂, whose ions really pair."], "caution": "Some of these results are doubtful; see the notes after them.", "structure": {"cell": {"a": 9.955, "b": 8.81, "c": 5.516, "beta": 110.53}, "sites": [["Ge", "8f", 0.2036, 0.088, 0.2658], ["V", "4e", 0, 0.3989, 0.25], ["O", "8f", 0.1067, 0.4307, 0.6153], ["O", "8f", 0.1327, 0.0221, 0.9511], ["O", "8f", 0.1455, 0.2762, 0.2422]], "relaxed_in": "r²SCAN+U (U = 1 eV on V)", "starting_structure": "a calculated one from the Alexandria database"}, "values": {"conductivity_W_per_m_K": null}, "ground_state": {"method": "r²SCAN+U", "program": "our DFT code", "energy_above_hull_meV_per_atom": 97, "magnetic_order": "ferromagnetic"}, "notes_on_the_results": {"notes": ["No conductivity was calculated, since the Boltzmann equation needs every phonon to be real.", "There are imaginary modes at 1 of the 6 wavevectors that were calculated. The lowest calculated mode is 51i cm⁻¹ at the zone-boundary point q = (1, 0, 0). It has 50% of its kinetic energy on O, 29% on V and 21% on Ge. O moves furthest. So the crystal would distort at 0 K, unless zero-point motion prevents it. Heat can make such a structure stable, which harmonic phonons can't show.", "The remaining notes are on the crystal's structure and ground state.", "The crystal lies 97 meV per atom above another structure of this formula, one from our own calculations in space group P4_2/mnm."]}, "run_times": {"this_property": ["Our DFT code, r²SCAN+U single point, 125 runs (spin-polarised): from 34 s (18 atoms, 128 k-points) to 3.1 min (36 atoms, 64 k-points) on 16 vCPUs (AMD EPYC), summing to 3.0 h.", "Our DFT code, PBEsol+U single point, 5 runs (18 atoms, spin-polarised): from 7 s (30 k-points, light settings) to 43 s (175 k-points) on 4 vCPUs, summing to 83 s.", "Our DFT code, PBEsol+U search for the lowest filling of the orbitals, 2 runs (18 atoms, 12 k-points, spin-polarised, light settings): 12 to 45 s each on 4 vCPUs (Intel Xeon).", "Our DFT code, PBEsol+U relaxation (18 atoms, 36 k-points, spin-polarised, 7 steps): 22 s on 4 vCPUs (Intel Xeon 6975P-C).", "Our DFT code, PBEsol+U single point with band energies (18 atoms, 175 k-points, bands at 107 k-points, spin-polarised): 3 s on one H100 GPU.", "Our DFT code, PBEsol+U single point with band energies, 2 runs (18 atoms, 175 k-points, spin-polarised): 22 s (bands at 17 k-points) and 61 s (bands at 30 k-points) on 4 vCPUs.", "Our DFT code, PBEsol+U DFPT permittivity and Born charges with their ground state (18 atoms, 120 k-points, 480-point k-mesh for the field's response in a reduced basis, spin-polarised): 6.3 min on 16 vCPUs (AMD EPYC).", "phonopy, phonon spectrum and thermal properties from given force constants (18 atoms): 7 s on 4 vCPUs (AMD EPYC).", "phonopy, phonon density of states from given force constants (18 atoms): 4 s on 4 vCPUs (AMD EPYC).", "Together these used 50 vCPU-hours and 3 s of an H100."]}}